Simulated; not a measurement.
{"formula": "AgIn6Sn", "space_group": "P-1", "property": "orbital make-up of the electronic states", "method": {"name": "r²SCAN, with Löwdin's projections of the states", "program": "our DFT code", "known_error": "In our tests on 61 crystals, our DFT code and VASP agreed within 0.05 eV on a centre and 1 point on a share nine times in ten, but another choice of orbitals often changes a share by 10 to 60% of itself, and typically moves a centre by 0.1 eV, or by 0.3 for an early metal's d and 0.7 for a metal's p."}, "notes": ["Our DFT code projects the states on free atoms' orbitals, made orthogonal by Löwdin's method, and our own script averages over energy, so counts and shares are approximate.", "A shell's centre is the mean energy of the middle 80% of its filled states, over all its element's atoms, and its marks are the means around their 10% and 90% points. Its count includes its share of the bonds, so a formally empty shell has one too.", "Energies are from the Fermi level, and states are counted down to −12 eV, or −17 for In 5s, In 5p, Sn 5s and Sn 5p. A shell may have gaps between its marks, so its centre is a mean and needn't be a level. Weight in a distant band can pull a mark far out, and the centre too.", "Densities of states are of both spins, and are converged to about 5%, except beside narrow peaks and in dips. Those at the Fermi level are averaged over about 0.1 eV, so beside a steep edge they take in its tail.", "The rest of the states lies in shells that aren't named, such as most elements' outer s, or in no orbital, as between the atoms. Most metals' empty p shells aren't projected on, so their neighbours' counts and shares take in part of that weight.", "These states are calculated without spin–orbit coupling, which would split In 5p and Sn 5p.", "The remaining notes are on the crystal's structure and ground state.", "r²SCAN puts grey tin, the reference for Sn, about 0.1 eV per atom too far below white tin, the metal (against the real difference in Mehl et al., arXiv:2010.07168). So a metal's formation energy can be about 0.1 eV too high for each Sn atom, as our fit to measured intermetallics also finds, with a wide scatter. That changes its energy above the hull only where elemental Sn is a competing phase."], "structure": {"cell": {"a": 4.684, "b": 7.492, "c": 7.442, "alpha": 63.22, "beta": 73.3, "gamma": 72.32}, "sites": [["Ag", "1a", 0, 0, 0], ["In", "2i", 0.1248, 0.5447, 0.1996], ["In", "2i", 0.2241, 0.7897, 0.727], ["In", "2i", 0.4154, 0.95, 0.2448], ["Sn", "1h", 0.5, 0.5, 0.5]], "relaxed_in": "r²SCAN", "starting_structure": "a calculated one from the Alexandria database"}, "values": {"filled_shells": {"Ag 4d": {"electrons_per_atom": 9.7, "centre_eV": -5.45, "lower_mark_eV": -6.1, "upper_mark_eV": -4.5}, "In 5s": {"electrons_per_atom": 1.3, "centre_eV": -5.02, "lower_mark_eV": -8.3, "upper_mark_eV": -1.2}, "In 5p": {"electrons_per_atom": 1.8, "centre_eV": -3.17, "lower_mark_eV": -7.7, "upper_mark_eV": -0.5}, "Sn 5s": {"electrons_per_atom": 1.4, "centre_eV": -7.07, "lower_mark_eV": -9.5, "upper_mark_eV": -2.1}, "Sn 5p": {"electrons_per_atom": 2.6, "centre_eV": -3.19, "lower_mark_eV": -6.9, "upper_mark_eV": -0.6}}, "states_at_the_fermi_level_per_eV_per_atom": 0.41, "mean_states_per_eV_per_atom_in_ranges_from_the_fermi_level": {"−1.5 to 0 eV": 0.44, "−0.3 to 0 eV": 0.44, "0 to 0.3 eV": 0.39, "0 to 1.5 eV": 0.41}, "shares_at_the_fermi_level_percent": {"In 5p": 63, "In 5s": 19, "Sn 5p": 11, "Sn 5s": 2, "Ag 4d": 1, "the rest": 4}, "states_at_the_fermi_level_per_eV_per_atom_of_its_element": {"Ag 4d": 0.049, "In 5s": 0.1, "In 5p": 0.35, "Sn 5s": 0.064, "Sn 5p": 0.35}}, "ground_state": {"method": "r²SCAN", "program": "our DFT code", "energy_above_hull_meV_per_atom": 70, "magnetic_order": "none"}, "notes_on_the_results": {"notes": ["Within 1.5 eV of the Fermi level the density of states, per eV and atom and averaged over about 0.1 eV, is highest (0.49) at −0.55 eV. Within 1.5 eV of the Fermi level it is lowest (0.37) at +0.50 eV."]}, "run_times": {"this_property": ["Our DFT code, r²SCAN single point with density of states (8 atoms, 288 k-points, 1,500-point k-mesh for the density of states): 54 s on 16 vCPUs (AMD EPYC)."]}}